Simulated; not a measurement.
{"formula": "NiPt(BO3)2", "space_group": "R-3", "property": "band gap", "method": {"name": "HSE06, without phonons or spin–orbit coupling, but for the values that name the coupling", "program": "dft", "known_error": "In our tests on 44 magnetic insulators of 3d metals, HSE06 missed the measured gap, mostly an edge of absorption, by 0.7 eV on average, and was usually too wide."}, "notes": ["The least direct gap is taken within one spin.", "HSE06's band edges were sought on its k-mesh, at points where the ground state's bands lie at or near their edges, and where its own levels pointed to a narrower gap. So a place that symmetry doesn't fix is usually taken from those bands, and is only rough.", "Excitations within a partly filled d shell can absorb light far below this gap.", "That is with the moments along c, and is only an estimate, since a magnet's band edges may be other states in the two methods.", "Coordinates of k are in the reciprocal axes of the conventional cell.", "The remaining notes are on the crystal's structure and ground state.", "r²SCAN+U can choose the wrong magnetic order, or give one to a crystal that really has none."], "caution": "The crystal's structure or ground state is in some doubt; see the notes after the results.", "structure": {"cell": {"a": 4.649, "c": 14.558}, "sites": [["Ni", "3a", 0, 0, 0], ["Pt", "3b", 0, 0, 0.5], ["B", "6c", 0, 0, 0.2459], ["O", "18f", 0.0033, 0.2971, 0.2478]], "relaxed_in": "r²SCAN+U (U = 2.4 eV on Ni)", "starting_structure": "a guess, made by putting other elements into another crystal's structure, and relaxing or resizing it with learned potentials"}, "values": {"band_gap_eV": 3.9, "gap_type": "indirect", "valence_top_at": "near k = (0.57, −0.36, 0.96)", "conduction_bottom_at": "zone-boundary point k = (0, 0.5, 1)", "least_direct_gap_eV": 3.99, "least_direct_gap_at": "zone-boundary point k = (0, 0.5, 1)", "band_gap_with_spin_orbit_eV": 3.91, "sizes_of_the_largest_moments_within_atomic_spheres_μB": {"Ni": 1.74}}, "ground_state": {"method": "r²SCAN+U", "program": "dft", "energy_above_hull_meV_per_atom": 0, "band_gap_eV": 2.58, "band_gap_with_spin_orbit_eV": 2.59, "magnetic_order": "ferromagnetic", "kind_of_order_is_decided_in_this_method": false}, "notes_on_the_results": {"notes": ["At their nearest, the two edges' k-points lie 0.29 Å⁻¹ apart.", "Both edges belong to the minority spin.", "The gap with spin–orbit coupling is HSE06's, plus the 0.01 eV that the coupling adds to the gap in r²SCAN+U on this structure.", "The remaining notes are on the crystal's structure and ground state.", "The magnetic order is undecided, since the lowest states are too close to rank with confidence.", "The gap depends on the order: in r²SCAN+U and on the same k-points, another state, with opposed spins and no net moment, has a gap that is 0.05 eV wider."]}, "run_times": {"this_property": ["HSE06 single point with band energies (10 atoms, 81 k-points, bands at 5 k-points, spin-polarised): 21 s on 16 vCPUs (AMD EPYC)."]}}